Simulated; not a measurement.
{"material": "amorphous Ga₀.₉Hf₀.₁O₁.₅₅ on 4H-SiC", "family": "amorphous insulators on GaN and silicon carbide", "design": {"channel": "4H-SiC", "host": "Ga", "guest": "Hf", "share": 0.1, "nitrogen": 0}, "what": "one periodic stack of amorphous Ga₀.₉Hf₀.₁O₁.₅₅ and 4H-SiC(0001), with two interfaces", "formula": "Ga40Hf4C120H24O80Si120", "method": "Quenched from the melt with the learned potential PET-MAD, and partly relaxed in r²SCAN with the channel's inner planes held. The barriers use this stack's line-up, HSE06 edges for the channel, and dielectric-dependent PBE0 edges for the vibrating glass. The channel is two mirrored halves, whose backs are capped with hydrogen and face each other across a gap.", "check_against_measurements": {"summary": "Barriers for holes were compared with 18 photoemission values from three groups, mostly of simple oxides on GaN. A change of insulator within one group's values was 0.63 eV off, against 1.03 eV for predicting no change, but among the metal oxides alone it was hardly better than predicting no change. Barriers for electrons failed the same check (1.6 eV off, no better than no change), and oxynitrides, the interface's own dipole and the other properties are unchecked.", "properties": {"barrier for holes": {"bar": "missed, with an error in a change of 0.63 eV, where 0.5 was allowed and predicting no change gives 1.03", "least_change_taken_as_resolved": "0.65 eV"}}, "failed": {"barrier for electrons": "an error in a change of 1.63 eV, against a bar of 0.50 and 1.60 for predicting no change"}}, "known_limit": "Against 12 measured cases on GaN and SiC, ten of this method's conduction edges were within about 0.8 eV, as often high as low. MgO's was about 3 eV too low, and that of an oxide of Al and Ti 1.5 eV too high. So a change in the barrier for electrons between insulators was no better than predicting none.", "caveats": ["By our own rule, a cell is partly crystallised if its cations' strongest Bragg peak is over half a perfect crystal's. Glassy ones have 0.15 to 0.4 of it, and some lie between.", "The hybrid's gaps of these glasses can miss those of real films by about 2 eV either way. Silica's is 9.9 eV against a measured 8.9 (Afanas'ev and Stesmans, 2000), and MgO's barriers on GaN are 2.3 eV for holes and 0.1 for electrons, against a measured 1.2 and 2.8 (Supardan and colleagues, 2019)."], "quench_ps": 13.8, "partly_crystallised": false, "strongest_bragg_peak_of_the_cations": 0.256, "barriers_ev": {"electrons": -0.951, "holes": 2.686}, "r2scan_gap_at_one_k_point_ev": 1.705, "largest_force_left_ev_angstrom": 0.03, "structure_from_learned_potential": {"lattice_angstrom": [[9.228, 5.328, 0.0], [-9.228, 5.328, 0.0], [0.0, 0.0, 45.227]], "sites_fractional": [["Si", 0.0085, 0.5025, 0.6082], ["Si", 0.1694, 0.8339, 0.6058], ["Si", 0.999, 0.9986, 0.6069], ["Si", 0.1687, 0.3329, 0.6061], ["Si", 0.3352, 0.6704, 0.6061], ["Si", 0.3359, 0.1664, 0.6057], ["Si", 0.4998, 0.4993, 0.606], ["Si", 0.6682, 0.8349, 0.6064], ["Si", 0.5022, 0.0016, 0.6057], ["Si", 0.6682, 0.336, 0.6058], ["Si", 0.8325, 0.6671, 0.6066], ["Si", 0.8348, 0.1656, 0.6062], ["C", 0.1683, 0.6674, 0.5916], ["C", 0.3359, 0.0008, 0.5917], ["C", 0.1673, 0.1653, 0.5927], ["C", 0.3339, 0.5004, 0.5925], ["C", 0.5029, 0.8357, 0.5922], ["C", 0.5015, 0.3343, 0.5914], ["C", 0.6664, 0.667, 0.5924], ["C", 0.8345, 0.9998, 0.5917], ["C", 0.6694, 0.1691, 0.5923], ["C", 0.8379, 0.5018, 0.5937], ["C", 0.9998, 0.8329, 0.5928], ["C", 0.0019, 0.3331, 0.5929], ["Si", 0.1666, 0.6665, 0.5505], ["Si", 0.3339, 0.0001, 0.5503], ["Si", 0.1664, 0.1662, 0.5506], ["Si", 0.3332, 0.4999, 0.5506], ["Si", 0.5005, 0.8338, 0.5505], ["Si", 0.5002, 0.3335, 0.5502], ["Si", 0.6665, 0.6668, 0.5505], ["Si", 0.8335, 0.9999, 0.5504], ["Si", 0.6671, 0.1671, 0.5505], ["Si", 0.8346, 0.5005, 0.551], ["Si", 0.9996, 0.8331, 0.5507], ["Si", 0.0003, 0.3334, 0.5508], ["C", 0.1667, 0.5, 0.5365], ["C", 0.3333, 0.8333, 0.5365], ["C", 0.1667, 1.0, 0.5365], ["C", 0.3333, 0.3333, 0.5365], ["C", 0.5, 0.6667, 0.5365], ["C", 0.5, 0.1667, 0.5365], ["C", 0.6667, 0.5, 0.5365], ["C", 0.8333, 0.8333, 0.5365], ["C", 0.6667, 1.0, 0.5365], ["C", 0.8333, 0.3333, 0.5365], ["C", 0.0, 0.6667, 0.5365], ["C", 0.0, 0.1667, 0.5365], ["Si", 0.1667, 0.5, 0.4946], ["Si", 0.3333, 0.8333, 0.4946], ["Si", 0.1667, 1.0, 0.4946], ["Si", 0.3333, 0.3333, 0.4946], ["Si", 0.5, 0.6667, 0.4946], ["Si", 0.5, 0.1667, 0.4946], ["Si", 0.6667, 0.5, 0.4946], ["Si", 0.8333, 0.8333, 0.4946], ["Si", 0.6667, 1.0, 0.4946], ["Si", 0.8333, 0.3333, 0.4946], ["Si", 0.0, 0.6667, 0.4946], ["Si", 0.0, 0.1667, 0.4946], ["C", 0.1667, 0.6667, 0.4806], ["C", 0.3333, 0.0, 0.4806], ["C", 0.1667, 0.1667, 0.4806], ["C", 0.3333, 0.5, 0.4806], ["C", 0.5, 0.8333, 0.4806], ["C", 0.5, 0.3333, 0.4806], ["C", 0.6667, 0.6667, 0.4806], ["C", 0.8333, 0.0, 0.4806], ["C", 0.6667, 0.1667, 0.4806], ["C", 0.8333, 0.5, 0.4806], ["C", 0.0, 0.8333, 0.4806], ["C", 0.0, 0.3333, 0.4806], ["Si", 0.1667, 0.6667, 0.4389], ["Si", 0.3333, 0.0, 0.4389], ["Si", 0.1667, 0.1667, 0.4389], ["Si", 0.3333, 0.5, 0.4389], ["Si", 0.5, 0.8333, 0.4389], ["Si", 0.5, 0.3333, 0.4389], ["Si", 0.6667, 0.6667, 0.4389], ["Si", 0.8333, 0.0, 0.4389], ["Si", 0.6667, 0.1667, 0.4389], ["Si", 0.8333, 0.5, 0.4389], ["Si", 0.0, 0.8333, 0.4389], ["Si", 0.0, 0.3333, 0.4389], ["C", 1.0, 0.5, 0.4251], ["C", 0.1667, 0.8333, 0.4251], ["C", 0.0, 0.0, 0.4251], ["C", 0.1667, 0.3333, 0.4251], ["C", 0.3333, 0.6667, 0.4251], ["C", 0.3333, 0.1667, 0.4251], ["C", 0.5, 0.5, 0.4251], ["C", 0.6667, 0.8333, 0.4251], ["C", 0.5, 1.0, 0.4251], ["C", 0.6667, 0.3333, 0.4251], ["C", 0.8333, 0.6667, 0.4251], ["C", 0.8333, 0.1667, 0.4251], ["Si", 1.0, 0.5, 0.3832], ["Si", 0.1667, 0.8333, 0.3832], ["Si", 0.0, 0.0, 0.3832], ["Si", 0.1667, 0.3333, 0.3832], ["Si", 0.3333, 0.6667, 0.3832], ["Si", 0.3333, 0.1667, 0.3832], ["Si", 0.5, 0.5, 0.3832], ["Si", 0.6667, 0.8333, 0.3832], ["Si", 0.5, 1.0, 0.3832], ["Si", 0.6667, 0.3333, 0.3832], ["Si", 0.8333, 0.6667, 0.3832], ["Si", 0.8333, 0.1667, 0.3832], ["C", 0.1667, 0.6667, 0.3693], ["C", 0.3333, 0.0, 0.3693], ["C", 0.1667, 0.1667, 0.3693], ["C", 0.3333, 0.5, 0.3693], ["C", 0.5, 0.8333, 0.3693], ["C", 0.5, 0.3333, 0.3693], ["C", 0.6667, 0.6667, 0.3693], ["C", 0.8333, 0.0, 0.3693], ["C", 0.6667, 0.1667, 0.3693], ["C", 0.8333, 0.5, 0.3693], ["C", 0.0, 0.8333, 0.3693], ["C", 0.0, 0.3333, 0.3693], ["H", 0.1667, 0.6667, 0.3456], ["H", 0.3333, 0.0, 0.3456], ["H", 0.1667, 0.1667, 0.3456], ["H", 0.3333, 0.5, 0.3456], ["H", 0.5, 0.8333, 0.3456], ["H", 0.5, 0.3333, 0.3456], ["H", 0.6667, 0.6667, 0.3456], ["H", 0.8333, 0.0, 0.3456], ["H", 0.6667, 0.1667, 0.3456], ["H", 0.8333, 0.5, 0.3456], ["H", 0.0, 0.8333, 0.3456], ["H", 0.0, 0.3333, 0.3456], ["Si", 1.0, 0.4997, 0.9991], ["Si", 0.1707, 0.83, 0.9991], ["Si", 0.9955, 0.9955, 0.0008], ["Si", 0.1649, 0.33, 0.0005], ["Si", 0.3318, 0.6633, 1.0], ["Si", 0.3253, 0.1608, 0.0009], ["Si", 0.4964, 0.4981, 0.9979], ["Si", 0.6625, 0.835, 0.9991], ["Si", 0.4987, 0.002, 0.0016], ["Si", 0.664, 0.3326, 0.9991], ["Si", 0.8313, 0.6661, 0.9989], ["Si", 0.8313, 0.1641, 0.9998], ["C", 0.1664, 0.6643, 0.014], ["C", 0.3311, 0.9983, 0.0144], ["C", 0.1622, 0.1639, 0.0148], ["C", 0.3319, 0.4974, 0.0136], ["C", 0.4963, 0.8324, 0.014], ["C", 0.4956, 0.3312, 0.0128], ["C", 0.6635, 0.6663, 0.0124], ["C", 0.8301, 0.9983, 0.0142], ["C", 0.6674, 0.1674, 0.014], ["C", 0.832, 0.4993, 0.0131], ["C", 0.0018, 0.8306, 0.013], ["C", 0.9978, 0.3312, 0.0132], ["Si", 0.1665, 0.6664, 0.0555], ["Si", 0.3326, 0.9994, 0.0559], ["Si", 0.1659, 0.1663, 0.056], ["Si", 0.3334, 0.4996, 0.0554], ["Si", 0.4994, 0.833, 0.0556], ["Si", 0.4994, 0.3335, 0.055], ["Si", 0.6659, 0.6665, 0.0548], ["Si", 0.8325, 0.9996, 0.0556], ["Si", 0.6673, 0.1672, 0.0556], ["Si", 0.8332, 0.5, 0.055], ["Si", 0.0005, 0.8325, 0.0551], ["Si", 0.9994, 0.3329, 0.0553], ["C", 0.1667, 0.5, 0.0695], ["C", 0.3333, 0.8333, 0.0695], ["C", 0.1667, 1.0, 0.0695], ["C", 0.3333, 0.3333, 0.0695], ["C", 0.5, 0.6667, 0.0695], ["C", 0.5, 0.1667, 0.0695], ["C", 0.6667, 0.5, 0.0695], ["C", 0.8333, 0.8333, 0.0695], ["C", 0.6667, 1.0, 0.0695], ["C", 0.8333, 0.3333, 0.0695], ["C", 0.0, 0.6667, 0.0695], ["C", 0.0, 0.1667, 0.0695], ["Si", 0.1667, 0.5, 0.1113], ["Si", 0.3333, 0.8333, 0.1113], ["Si", 0.1667, 1.0, 0.1113], ["Si", 0.3333, 0.3333, 0.1113], ["Si", 0.5, 0.6667, 0.1113], ["Si", 0.5, 0.1667, 0.1113], ["Si", 0.6667, 0.5, 0.1113], ["Si", 0.8333, 0.8333, 0.1113], ["Si", 0.6667, 1.0, 0.1113], ["Si", 0.8333, 0.3333, 0.1113], ["Si", 0.0, 0.6667, 0.1113], ["Si", 0.0, 0.1667, 0.1113], ["C", 0.1667, 0.6667, 0.1253], ["C", 0.3333, 0.0, 0.1253], ["C", 0.1667, 0.1667, 0.1253], ["C", 0.3333, 0.5, 0.1253], ["C", 0.5, 0.8333, 0.1253], ["C", 0.5, 0.3333, 0.1253], ["C", 0.6667, 0.6667, 0.1253], ["C", 0.8333, 0.0, 0.1253], ["C", 0.6667, 0.1667, 0.1253], ["C", 0.8333, 0.5, 0.1253], ["C", 0.0, 0.8333, 0.1253], ["C", 0.0, 0.3333, 0.1253], ["Si", 0.1667, 0.6667, 0.167], ["Si", 0.3333, 0.0, 0.167], ["Si", 0.1667, 0.1667, 0.167], ["Si", 0.3333, 0.5, 0.167], ["Si", 0.5, 0.8333, 0.167], ["Si", 0.5, 0.3333, 0.167], ["Si", 0.6667, 0.6667, 0.167], ["Si", 0.8333, 0.0, 0.167], ["Si", 0.6667, 0.1667, 0.167], ["Si", 0.8333, 0.5, 0.167], ["Si", 0.0, 0.8333, 0.167], ["Si", 0.0, 0.3333, 0.167], ["C", 1.0, 0.5, 0.1808], ["C", 0.1667, 0.8333, 0.1808], ["C", 0.0, 0.0, 0.1808], ["C", 0.1667, 0.3333, 0.1808], ["C", 0.3333, 0.6667, 0.1808], ["C", 0.3333, 0.1667, 0.1808], ["C", 0.5, 0.5, 0.1808], ["C", 0.6667, 0.8333, 0.1808], ["C", 0.5, 1.0, 0.1808], ["C", 0.6667, 0.3333, 0.1808], ["C", 0.8333, 0.6667, 0.1808], ["C", 0.8333, 0.1667, 0.1808], ["Si", 1.0, 0.5, 0.2227], ["Si", 0.1667, 0.8333, 0.2227], ["Si", 0.0, 0.0, 0.2227], ["Si", 0.1667, 0.3333, 0.2227], ["Si", 0.3333, 0.6667, 0.2227], ["Si", 0.3333, 0.1667, 0.2227], ["Si", 0.5, 0.5, 0.2227], ["Si", 0.6667, 0.8333, 0.2227], ["Si", 0.5, 1.0, 0.2227], ["Si", 0.6667, 0.3333, 0.2227], ["Si", 0.8333, 0.6667, 0.2227], ["Si", 0.8333, 0.1667, 0.2227], ["C", 0.1667, 0.6667, 0.2366], ["C", 0.3333, 0.0, 0.2366], ["C", 0.1667, 0.1667, 0.2366], ["C", 0.3333, 0.5, 0.2366], ["C", 0.5, 0.8333, 0.2366], ["C", 0.5, 0.3333, 0.2366], ["C", 0.6667, 0.6667, 0.2366], ["C", 0.8333, 0.0, 0.2366], ["C", 0.6667, 0.1667, 0.2366], ["C", 0.8333, 0.5, 0.2366], ["C", 0.0, 0.8333, 0.2366], ["C", 0.0, 0.3333, 0.2366], ["H", 0.1667, 0.6667, 0.2603], ["H", 0.3333, 0.0, 0.2603], ["H", 0.1667, 0.1667, 0.2603], ["H", 0.3333, 0.5, 0.2603], ["H", 0.5, 0.8333, 0.2603], ["H", 0.5, 0.3333, 0.2603], ["H", 0.6667, 0.6667, 0.2603], ["H", 0.8333, 0.0, 0.2603], ["H", 0.6667, 0.1667, 0.2603], ["H", 0.8333, 0.5, 0.2603], ["H", 0.0, 0.8333, 0.2603], ["H", 0.0, 0.3333, 0.2603], ["Ga", 0.8698, 0.6308, 0.7776], ["Ga", 0.1725, 0.4077, 0.8866], ["O", 0.9629, 0.2993, 0.696], ["O", 0.1441, 0.859, 0.802], ["Ga", 0.6139, 0.8774, 0.8298], ["Ga", 0.6897, 0.1412, 0.7855], ["O", 0.3992, 0.3681, 0.7687], ["O", 0.8261, 0.1561, 0.9622], ["O", 0.6747, 0.8439, 0.6428], ["O", 0.3402, 0.6796, 0.6415], ["Ga", 0.2846, 0.2595, 0.9347], ["O", 0.585, 0.4748, 0.8244], ["O", 0.8346, 0.6757, 0.9633], ["O", 0.5825, 0.9371, 0.7931], ["O", 0.6796, 0.5285, 0.7619], ["O", 0.5239, 0.1758, 0.857], ["Hf", 0.0006, 0.1702, 0.6733], ["O", 0.4812, 0.8617, 0.8583], ["O", 0.1643, 0.3195, 0.964], ["Ga", 0.3012, 0.1602, 0.7172], ["O", 0.0419, 0.0787, 0.807], ["O", 0.3091, 0.2271, 0.8238], ["O", 0.3243, 0.5275, 0.6891], ["O", 0.6392, 0.1563, 0.6887], ["Ga", 0.0412, 0.7907, 0.8836], ["Hf", 0.6736, 0.5035, 0.6731], ["O", 0.8128, 0.6638, 0.6432], ["Ga", 0.7267, 0.6421, 0.8377], ["Ga", 0.1379, 0.1364, 0.8454], ["Ga", 0.0091, 0.8949, 0.8163], ["Ga", 0.3377, 0.3723, 0.6689], ["O", 0.0894, 0.1505, 0.9178], ["O", 0.3265, 0.6546, 0.9634], ["Ga", 0.9815, 0.6076, 0.7179], ["O", 0.9235, 0.4099, 0.8581], ["Ga", 0.6352, 0.9894, 0.9425], ["O", 0.7193, 0.4869, 0.908], ["Ga", 0.1508, 0.8522, 0.6789], ["O", 0.6608, 0.3336, 0.9638], ["O", 0.8789, 0.2566, 0.7986], ["O", 0.4805, 0.3327, 0.6874], ["O", 0.6993, 0.7909, 0.8522], ["O", 0.2804, 0.6438, 0.91], ["Ga", 0.2137, 0.2166, 0.7856], ["Ga", 0.8366, 0.8343, 0.6702], ["O", 0.0154, 0.3674, 0.9109], ["O", 0.3177, 0.417, 0.911], ["O", 0.5909, 0.6762, 0.9142], ["O", 0.1562, 0.7369, 0.8579], ["Ga", 0.1836, 0.8957, 0.7637], ["O", 0.3448, 0.1699, 0.6418], ["O", 0.7385, 0.0736, 0.8459], ["O", 0.15, 0.6835, 0.6956], ["O", 0.1631, 0.367, 0.7929], ["O", 0.6938, 0.1448, 0.7441], ["Ga", 0.6036, 0.3116, 0.9258], ["Ga", 0.4111, 0.7674, 0.7741], ["O", 0.8338, 0.1533, 0.6425], ["Ga", 0.34, 0.0058, 0.9362], ["O", 0.1975, 0.8276, 0.9625], ["O", 0.3526, 0.8857, 0.753], ["O", 0.4885, 0.6829, 0.7464], ["Ga", 0.6644, 0.9941, 0.6658], ["Ga", 0.3081, 0.7212, 0.8726], ["Hf", 0.5972, 0.0736, 0.8792], ["O", 0.9488, 0.4465, 0.744], ["O", 0.171, 0.3267, 0.6432], ["Ga", 0.2898, 0.5294, 0.8148], ["O", 0.4123, 0.2016, 0.9174], ["Ga", 0.9961, 0.5882, 0.8389], ["O", 0.1788, 0.8374, 0.6409], ["Ga", 0.5491, 0.3261, 0.7638], ["Ga", 0.7334, 0.6372, 0.9298], ["O", 0.8301, 0.7463, 0.8028], ["Ga", 0.032, 0.4404, 0.7796], ["Ga", 0.5041, 0.2807, 0.8293], ["O", 0.5161, 0.0168, 0.6423], ["O", 0.4624, 0.9632, 0.9132], ["Ga", 0.9963, 0.2358, 0.9395], ["O", 0.9793, 0.9927, 0.9655], ["O", 0.502, 0.0177, 0.9653], ["O", 0.6499, 0.847, 0.9633], ["O", 0.2285, 0.6306, 0.7899], ["O", 0.7278, 0.0, 0.9064], ["O", 0.4852, 0.4951, 0.9613], ["O", 0.1943, 0.2132, 0.6941], ["Ga", 0.8815, 0.4368, 0.8996], ["O", 0.94, 0.5346, 0.8006], ["O", 0.658, 0.3404, 0.6424], ["Ga", 0.8131, 0.2973, 0.7149], ["O", 0.3223, 0.0122, 0.6957], ["O", 0.0082, 0.734, 0.7489], ["O", 0.9734, 0.8082, 0.6921], ["O", 0.2019, 0.0797, 0.754], ["O", 0.1644, 0.9285, 0.9129], ["O", 0.9894, 0.9956, 0.6433], ["Ga", 0.4971, 0.6847, 0.7036], ["Ga", 0.7198, 0.8373, 0.8923], ["O", 0.0516, 0.946, 0.8568], ["O", 0.8834, 0.6545, 0.857], ["O", 0.4984, 0.4906, 0.6424], ["O", 0.5241, 0.8696, 0.6971], ["O", 0.4776, 0.1953, 0.7344], ["O", 0.0131, 0.6308, 0.9096], ["O", 0.0717, 0.2549, 0.8582], ["O", 0.8245, 0.9907, 0.6882], ["O", 0.0145, 0.5036, 0.9635], ["O", 0.8025, 0.4685, 0.7017], ["Ga", 0.5295, 0.5698, 0.7728], ["O", 0.4852, 0.6595, 0.8042], ["Ga", 0.1488, 0.6505, 0.9395], ["Ga", 0.4986, 0.1723, 0.6626], ["Ga", 0.0252, 0.9604, 0.9295], ["O", 0.2962, 0.1338, 0.9649], ["O", 0.2689, 0.5423, 0.8548], ["Hf", 0.4999, 0.0189, 0.7215], ["Ga", 0.1935, 0.5778, 0.6677], ["Ga", 0.9091, 0.2441, 0.839], ["O", 0.6568, 0.6676, 0.6918], ["Ga", 0.4112, 0.5903, 0.9342], ["O", 0.5815, 0.2336, 0.7947], ["O", 0.0279, 0.5035, 0.6438], ["O", 0.7186, 0.2479, 0.9066], ["O", 0.8732, 0.8138, 0.9073]]}, "structure_after_r2scan": {"lattice_angstrom": [[9.228, 5.328, 0.0], [-9.228, 5.328, 0.0], [0.0, 0.0, 45.227]], "sites_fractional": [["Si", 0.0081, 0.5034, 0.6082], ["Si", 0.1693, 0.8349, 0.6056], ["Si", 0.9993, 0.9993, 0.607], ["Si", 0.1683, 0.3338, 0.6059], ["Si", 0.3349, 0.6711, 0.6059], ["Si", 0.3362, 0.167, 0.6058], ["Si", 0.4986, 0.4999, 0.6057], ["Si", 0.6681, 0.8355, 0.606], ["Si", 0.5019, 0.0008, 0.605], ["Si", 0.6673, 0.3368, 0.6057], ["Si", 0.832, 0.6678, 0.6066], ["Si", 0.8347, 0.1666, 0.606], ["C", 0.168, 0.6683, 0.5917], ["C", 0.3357, 0.0012, 0.5917], ["C", 0.1676, 0.1661, 0.593], ["C", 0.3333, 0.5013, 0.5925], ["C", 0.5027, 0.8353, 0.592], ["C", 0.501, 0.335, 0.5915], ["C", 0.6661, 0.6673, 0.5925], ["C", 0.8348, 0.0008, 0.5918], ["C", 0.6689, 0.1699, 0.5924], ["C", 0.8374, 0.5023, 0.594], ["C", 0.9996, 0.8335, 0.593], ["C", 0.0015, 0.334, 0.5929], ["Si", 0.1665, 0.6666, 0.5504], ["Si", 0.3339, 0.0001, 0.5502], ["Si", 0.1665, 0.1662, 0.5507], ["Si", 0.3331, 0.5, 0.5505], ["Si", 0.5004, 0.8337, 0.5503], ["Si", 0.5, 0.3335, 0.5501], ["Si", 0.6664, 0.6668, 0.5505], ["Si", 0.8337, 0.0, 0.5504], ["Si", 0.6672, 0.1674, 0.5504], ["Si", 0.8345, 0.5006, 0.5511], ["Si", 0.9995, 0.8331, 0.5507], ["Si", 0.0003, 0.3335, 0.5507], ["C", 0.1667, 0.5, 0.5365], ["C", 0.3333, 0.8333, 0.5365], ["C", 0.1667, 1.0, 0.5365], ["C", 0.3333, 0.3333, 0.5365], ["C", 0.5, 0.6667, 0.5365], ["C", 0.5, 0.1667, 0.5365], ["C", 0.6667, 0.5, 0.5365], ["C", 0.8333, 0.8333, 0.5365], ["C", 0.6667, 1.0, 0.5365], ["C", 0.8333, 0.3333, 0.5365], ["C", 0.0, 0.6667, 0.5365], ["C", 0.0, 0.1667, 0.5365], ["Si", 0.1667, 0.5, 0.4946], ["Si", 0.3333, 0.8333, 0.4946], ["Si", 0.1667, 1.0, 0.4946], ["Si", 0.3333, 0.3333, 0.4946], ["Si", 0.5, 0.6667, 0.4946], ["Si", 0.5, 0.1667, 0.4946], ["Si", 0.6667, 0.5, 0.4946], ["Si", 0.8333, 0.8333, 0.4946], ["Si", 0.6667, 1.0, 0.4946], ["Si", 0.8333, 0.3333, 0.4946], ["Si", 0.0, 0.6667, 0.4946], ["Si", 0.0, 0.1667, 0.4946], ["C", 0.1667, 0.6667, 0.4806], ["C", 0.3333, 0.0, 0.4806], ["C", 0.1667, 0.1667, 0.4806], ["C", 0.3333, 0.5, 0.4806], ["C", 0.5, 0.8333, 0.4806], ["C", 0.5, 0.3333, 0.4806], ["C", 0.6667, 0.6667, 0.4806], ["C", 0.8333, 0.0, 0.4806], ["C", 0.6667, 0.1667, 0.4806], ["C", 0.8333, 0.5, 0.4806], ["C", 0.0, 0.8333, 0.4806], ["C", 0.0, 0.3333, 0.4806], ["Si", 0.1667, 0.6667, 0.4389], ["Si", 0.3333, 0.0, 0.4389], ["Si", 0.1667, 0.1667, 0.4389], ["Si", 0.3333, 0.5, 0.4389], ["Si", 0.5, 0.8333, 0.4389], ["Si", 0.5, 0.3333, 0.4389], ["Si", 0.6667, 0.6667, 0.4389], ["Si", 0.8333, 0.0, 0.4389], ["Si", 0.6667, 0.1667, 0.4389], ["Si", 0.8333, 0.5, 0.4389], ["Si", 0.0, 0.8333, 0.4389], ["Si", 0.0, 0.3333, 0.4389], ["C", 1.0, 0.5, 0.4251], ["C", 0.1667, 0.8333, 0.4251], ["C", 0.0, 0.0, 0.4251], ["C", 0.1667, 0.3333, 0.4251], ["C", 0.3333, 0.6667, 0.4251], ["C", 0.3333, 0.1667, 0.4251], ["C", 0.5, 0.5, 0.4251], ["C", 0.6667, 0.8333, 0.4251], ["C", 0.5, 1.0, 0.4251], ["C", 0.6667, 0.3333, 0.4251], ["C", 0.8333, 0.6667, 0.4251], ["C", 0.8333, 0.1667, 0.4251], ["Si", 1.0, 0.5, 0.3832], ["Si", 0.1667, 0.8333, 0.3832], ["Si", 0.0, 0.0, 0.3832], ["Si", 0.1667, 0.3333, 0.3832], ["Si", 0.3333, 0.6667, 0.3832], ["Si", 0.3333, 0.1667, 0.3832], ["Si", 0.5, 0.5, 0.3832], ["Si", 0.6667, 0.8333, 0.3832], ["Si", 0.5, 1.0, 0.3832], ["Si", 0.6667, 0.3333, 0.3832], ["Si", 0.8333, 0.6667, 0.3832], ["Si", 0.8333, 0.1667, 0.3832], ["C", 0.1667, 0.6667, 0.3693], ["C", 0.3333, 0.0, 0.3693], ["C", 0.1667, 0.1667, 0.3693], ["C", 0.3333, 0.5, 0.3693], ["C", 0.5, 0.8333, 0.3693], ["C", 0.5, 0.3333, 0.3693], ["C", 0.6667, 0.6667, 0.3693], ["C", 0.8333, 0.0, 0.3693], ["C", 0.6667, 0.1667, 0.3693], ["C", 0.8333, 0.5, 0.3693], ["C", 0.0, 0.8333, 0.3693], ["C", 0.0, 0.3333, 0.3693], ["H", 0.1667, 0.6667, 0.3456], ["H", 0.3333, 0.0, 0.3456], ["H", 0.1667, 0.1667, 0.3456], ["H", 0.3333, 0.5, 0.3456], ["H", 0.5, 0.8333, 0.3456], ["H", 0.5, 0.3333, 0.3456], ["H", 0.6667, 0.6667, 0.3456], ["H", 0.8333, 0.0, 0.3456], ["H", 0.6667, 0.1667, 0.3456], ["H", 0.8333, 0.5, 0.3456], ["H", 0.0, 0.8333, 0.3456], ["H", 0.0, 0.3333, 0.3456], ["Si", 0.0001, 0.4994, 0.9993], ["Si", 0.1699, 0.8304, 0.9988], ["Si", 0.9953, 0.996, 0.0012], ["Si", 0.1662, 0.3312, 0.0011], ["Si", 0.3322, 0.6634, 0.9999], ["Si", 0.325, 0.1607, 0.0005], ["Si", 0.4961, 0.4972, 0.9983], ["Si", 0.6643, 0.8334, 0.0001], ["Si", 0.4986, 0.0008, 0.9997], ["Si", 0.664, 0.3326, 0.9992], ["Si", 0.8313, 0.6659, 0.9988], ["Si", 0.8334, 0.1656, 0.001], ["C", 0.1664, 0.6649, 0.0136], ["C", 0.3324, 0.9983, 0.0134], ["C", 0.1628, 0.1641, 0.0147], ["C", 0.3326, 0.4982, 0.0139], ["C", 0.4971, 0.8329, 0.0135], ["C", 0.4954, 0.3304, 0.0127], ["C", 0.6638, 0.665, 0.0127], ["C", 0.8303, 0.9986, 0.0148], ["C", 0.6662, 0.1661, 0.0133], ["C", 0.8323, 0.4992, 0.0129], ["C", 0.0017, 0.8307, 0.0129], ["C", 0.999, 0.3322, 0.0136], ["Si", 0.1665, 0.6665, 0.0554], ["Si", 0.3331, 0.9994, 0.0555], ["Si", 0.1661, 0.1663, 0.056], ["Si", 0.3336, 0.4998, 0.0556], ["Si", 0.4993, 0.8333, 0.0554], ["Si", 0.499, 0.3331, 0.0551], ["Si", 0.6658, 0.666, 0.055], ["Si", 0.8325, 0.9997, 0.056], ["Si", 0.6666, 0.1664, 0.0555], ["Si", 0.8333, 0.5, 0.055], ["Si", 0.0006, 0.8324, 0.0551], ["Si", 0.9996, 0.333, 0.0557], ["C", 0.1667, 0.5, 0.0695], ["C", 0.3333, 0.8333, 0.0695], ["C", 0.1667, 1.0, 0.0695], ["C", 0.3333, 0.3333, 0.0695], ["C", 0.5, 0.6667, 0.0695], ["C", 0.5, 0.1667, 0.0695], ["C", 0.6667, 0.5, 0.0695], ["C", 0.8333, 0.8333, 0.0695], ["C", 0.6667, 1.0, 0.0695], ["C", 0.8333, 0.3333, 0.0695], ["C", 0.0, 0.6667, 0.0695], ["C", 0.0, 0.1667, 0.0695], ["Si", 0.1667, 0.5, 0.1113], ["Si", 0.3333, 0.8333, 0.1113], ["Si", 0.1667, 1.0, 0.1113], ["Si", 0.3333, 0.3333, 0.1113], ["Si", 0.5, 0.6667, 0.1113], ["Si", 0.5, 0.1667, 0.1113], ["Si", 0.6667, 0.5, 0.1113], ["Si", 0.8333, 0.8333, 0.1113], ["Si", 0.6667, 1.0, 0.1113], ["Si", 0.8333, 0.3333, 0.1113], ["Si", 0.0, 0.6667, 0.1113], ["Si", 0.0, 0.1667, 0.1113], ["C", 0.1667, 0.6667, 0.1253], ["C", 0.3333, 0.0, 0.1253], ["C", 0.1667, 0.1667, 0.1253], ["C", 0.3333, 0.5, 0.1253], ["C", 0.5, 0.8333, 0.1253], ["C", 0.5, 0.3333, 0.1253], ["C", 0.6667, 0.6667, 0.1253], ["C", 0.8333, 0.0, 0.1253], ["C", 0.6667, 0.1667, 0.1253], ["C", 0.8333, 0.5, 0.1253], ["C", 0.0, 0.8333, 0.1253], ["C", 0.0, 0.3333, 0.1253], ["Si", 0.1667, 0.6667, 0.167], ["Si", 0.3333, 0.0, 0.167], ["Si", 0.1667, 0.1667, 0.167], ["Si", 0.3333, 0.5, 0.167], ["Si", 0.5, 0.8333, 0.167], ["Si", 0.5, 0.3333, 0.167], ["Si", 0.6667, 0.6667, 0.167], ["Si", 0.8333, 0.0, 0.167], ["Si", 0.6667, 0.1667, 0.167], ["Si", 0.8333, 0.5, 0.167], ["Si", 0.0, 0.8333, 0.167], ["Si", 0.0, 0.3333, 0.167], ["C", 1.0, 0.5, 0.1808], ["C", 0.1667, 0.8333, 0.1808], ["C", 0.0, 0.0, 0.1808], ["C", 0.1667, 0.3333, 0.1808], ["C", 0.3333, 0.6667, 0.1808], ["C", 0.3333, 0.1667, 0.1808], ["C", 0.5, 0.5, 0.1808], ["C", 0.6667, 0.8333, 0.1808], ["C", 0.5, 1.0, 0.1808], ["C", 0.6667, 0.3333, 0.1808], ["C", 0.8333, 0.6667, 0.1808], ["C", 0.8333, 0.1667, 0.1808], ["Si", 1.0, 0.5, 0.2227], ["Si", 0.1667, 0.8333, 0.2227], ["Si", 0.0, 0.0, 0.2227], ["Si", 0.1667, 0.3333, 0.2227], ["Si", 0.3333, 0.6667, 0.2227], ["Si", 0.3333, 0.1667, 0.2227], ["Si", 0.5, 0.5, 0.2227], ["Si", 0.6667, 0.8333, 0.2227], ["Si", 0.5, 1.0, 0.2227], ["Si", 0.6667, 0.3333, 0.2227], ["Si", 0.8333, 0.6667, 0.2227], ["Si", 0.8333, 0.1667, 0.2227], ["C", 0.1667, 0.6667, 0.2366], ["C", 0.3333, 0.0, 0.2366], ["C", 0.1667, 0.1667, 0.2366], ["C", 0.3333, 0.5, 0.2366], ["C", 0.5, 0.8333, 0.2366], ["C", 0.5, 0.3333, 0.2366], ["C", 0.6667, 0.6667, 0.2366], ["C", 0.8333, 0.0, 0.2366], ["C", 0.6667, 0.1667, 0.2366], ["C", 0.8333, 0.5, 0.2366], ["C", 0.0, 0.8333, 0.2366], ["C", 0.0, 0.3333, 0.2366], ["H", 0.1667, 0.6667, 0.2603], ["H", 0.3333, 0.0, 0.2603], ["H", 0.1667, 0.1667, 0.2603], ["H", 0.3333, 0.5, 0.2603], ["H", 0.5, 0.8333, 0.2603], ["H", 0.5, 0.3333, 0.2603], ["H", 0.6667, 0.6667, 0.2603], ["H", 0.8333, 0.0, 0.2603], ["H", 0.6667, 0.1667, 0.2603], ["H", 0.8333, 0.5, 0.2603], ["H", 0.0, 0.8333, 0.2603], ["H", 0.0, 0.3333, 0.2603], ["Ga", 0.8809, 0.6482, 0.7775], ["Ga", 0.1797, 0.4389, 0.8866], ["O", 0.9642, 0.3039, 0.6973], ["O", 0.164, 0.8901, 0.8018], ["Ga", 0.6188, 0.8948, 0.8291], ["Ga", 0.6982, 0.1612, 0.7857], ["O", 0.4098, 0.3863, 0.7683], ["O", 0.833, 0.1624, 0.9629], ["O", 0.6752, 0.8454, 0.6426], ["O", 0.3407, 0.6826, 0.6414], ["Ga", 0.2793, 0.2613, 0.9345], ["O", 0.593, 0.4964, 0.8233], ["O", 0.8333, 0.6737, 0.9631], ["O", 0.5918, 0.957, 0.7925], ["O", 0.6899, 0.5482, 0.7622], ["O", 0.5325, 0.1994, 0.8566], ["Hf", 1.0, 0.1764, 0.6735], ["O", 0.4836, 0.8745, 0.8564], ["O", 0.1679, 0.3263, 0.9644], ["Ga", 0.3178, 0.1844, 0.7159], ["O", 0.0519, 0.1003, 0.8062], ["O", 0.3164, 0.2505, 0.8238], ["O", 0.3244, 0.5387, 0.6896], ["O", 0.6408, 0.1646, 0.6877], ["Ga", 0.0386, 0.8066, 0.8839], ["Hf", 0.666, 0.5037, 0.6726], ["O", 0.8109, 0.6652, 0.6434], ["Ga", 0.7355, 0.6631, 0.8368], ["Ga", 0.1419, 0.1594, 0.8448], ["Ga", 0.0236, 0.9179, 0.8158], ["Ga", 0.3333, 0.384, 0.6693], ["O", 0.0809, 0.1608, 0.9186], ["O", 0.3268, 0.6552, 0.9634], ["Ga", 0.9787, 0.6422, 0.7151], ["O", 0.9189, 0.4246, 0.8587], ["Ga", 0.6608, 0.999, 0.9462], ["O", 0.7168, 0.4898, 0.9084], ["Ga", 0.1639, 0.8678, 0.6785], ["O", 0.6615, 0.3322, 0.9639], ["O", 0.8857, 0.2766, 0.7995], ["O", 0.4725, 0.3489, 0.6899], ["O", 0.701, 0.8057, 0.8518], ["O", 0.2714, 0.6402, 0.9098], ["Ga", 0.2235, 0.2388, 0.7851], ["Ga", 0.8368, 0.8364, 0.6694], ["O", 0.0131, 0.3804, 0.9103], ["O", 0.3125, 0.4205, 0.9111], ["O", 0.5847, 0.6732, 0.9141], ["O", 0.1574, 0.7587, 0.8593], ["Ga", 0.1964, 0.9189, 0.7632], ["O", 0.3472, 0.1692, 0.642], ["O", 0.7385, 0.0898, 0.8469], ["O", 0.1543, 0.6965, 0.6956], ["O", 0.174, 0.3907, 0.7922], ["O", 0.7067, 0.1651, 0.7442], ["Ga", 0.6002, 0.3146, 0.9265], ["Ga", 0.4183, 0.784, 0.7733], ["O", 0.8336, 0.1561, 0.6425], ["Ga", 0.3262, 0.0043, 0.9345], ["O", 0.1966, 0.828, 0.9618], ["O", 0.3615, 0.9028, 0.7522], ["O", 0.4945, 0.6961, 0.7463], ["Ga", 0.667, 0.9959, 0.6654], ["Ga", 0.3152, 0.7623, 0.8769], ["Hf", 0.5851, 0.0805, 0.8789], ["O", 0.9525, 0.4714, 0.7449], ["O", 0.1692, 0.3292, 0.643], ["Ga", 0.2941, 0.5538, 0.8156], ["O", 0.4099, 0.2056, 0.9171], ["Ga", 0.0019, 0.6056, 0.8404], ["O", 0.179, 0.8391, 0.6408], ["Ga", 0.5606, 0.3456, 0.7631], ["Ga", 0.7337, 0.6432, 0.9298], ["O", 0.845, 0.7664, 0.8029], ["Ga", 0.0414, 0.463, 0.7795], ["Ga", 0.5108, 0.3021, 0.8287], ["O", 0.5156, 0.0123, 0.6419], ["O", 0.4045, 0.9434, 0.9036], ["Ga", 0.0045, 0.2623, 0.9402], ["O", 0.973, 0.9924, 0.9662], ["O", 0.5041, 0.0108, 0.9622], ["O", 0.6582, 0.8441, 0.964], ["O", 0.236, 0.6521, 0.7891], ["O", 0.6969, 0.9903, 0.907], ["O", 0.4831, 0.4925, 0.9615], ["O", 0.1917, 0.2184, 0.6938], ["Ga", 0.8763, 0.4449, 0.8999], ["O", 0.9534, 0.5582, 0.8017], ["O", 0.6538, 0.3414, 0.6426], ["Ga", 0.8281, 0.3231, 0.7167], ["O", 0.3327, 0.0278, 0.6953], ["O", 0.0182, 0.7571, 0.7492], ["O", 0.9784, 0.8079, 0.6919], ["O", 0.2165, 0.1031, 0.7533], ["O", 0.1501, 0.9407, 0.9134], ["O", 0.9901, 0.9962, 0.6436], ["Ga", 0.5008, 0.6941, 0.7036], ["Ga", 0.7045, 0.8362, 0.8922], ["O", 0.0562, 0.9674, 0.8562], ["O", 0.885, 0.6702, 0.8577], ["O", 0.495, 0.4916, 0.6423], ["O", 0.5308, 0.8802, 0.6974], ["O", 0.4905, 0.2114, 0.7345], ["O", 0.009, 0.6404, 0.9102], ["O", 0.0767, 0.2781, 0.8581], ["O", 0.8275, 0.9929, 0.6881], ["O", 0.0154, 0.4985, 0.9634], ["O", 0.8039, 0.4815, 0.7015], ["Ga", 0.5365, 0.5862, 0.7734], ["O", 0.4906, 0.679, 0.8039], ["Ga", 0.1428, 0.6508, 0.9395], ["Ga", 0.4986, 0.1643, 0.6611], ["Ga", 0.0117, 0.971, 0.9295], ["O", 0.2924, 0.1334, 0.9644], ["O", 0.2663, 0.5705, 0.8547], ["Hf", 0.5142, 0.0369, 0.7215], ["Ga", 0.1936, 0.5899, 0.6676], ["Ga", 0.909, 0.261, 0.8401], ["O", 0.6591, 0.6745, 0.6915], ["Ga", 0.4096, 0.5885, 0.9352], ["O", 0.59, 0.2538, 0.7945], ["O", 0.0279, 0.5061, 0.644], ["O", 0.7125, 0.2475, 0.9072], ["O", 0.8631, 0.8224, 0.9074]]}, "definitions": "The barrier for holes is the channel's valence edge less the insulator's, and that for electrons is the insulator's conduction edge less the channel's. By our own rule, the glass's valence edge passes over one filled level for every 20 anions, which in oxides usually puts it 0.2 to 0.7 eV under the highest, and with nitrogen can put it further. Its conduction edge passes over up to as many empty levels that are spread over fewer than ten atoms.", "run_times": ["r²SCAN and HSE06 on the channel's crystal (8 atoms): 8 s on 16 vCPUs (Intel Xeon).", "melt, quench and vibrations of the glass with PET-MAD, 6 runs (120 atoms): 2,593 to 2,874 s each on 4 vCPUs (AMD EPYC).", "r²SCAN relaxation of the glass in the DFT code, 6 runs (120 atoms): 208 to 909 s each on 16 vCPUs (AMD EPYC, Intel Xeon).", "levels of the glass in the DFT code, once with HSE06 and twice with dielectric-dependent PBE0, 6 runs (120 atoms): 415 to 1,217 s each on 16 vCPUs (AMD EPYC, Intel Xeon).", "melt and quench of the insulator on the channel with PET-MAD, 10 runs (292 atoms): 1,308 to 3,295 s each on 16 vCPUs (AMD EPYC).", "r²SCAN relaxation of the stack in the DFT code, 10 runs (388 atoms): 197 to 800 s each on 16 vCPUs (AMD EPYC, Intel Xeon)."]}